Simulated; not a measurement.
{"material": "amorphous Ta₁O₁.₈₂N₀.₄₅ on Ga₂AsP", "family": "amorphous insulators on silicon, germanium and other cubic channels", "design": {"channel": "Ga2AsP", "host": "Ta", "guest": null, "share": 0.1, "nitrogen": 0.2}, "what": "one periodic stack of amorphous Ta₁O₁.₈₂N₀.₄₅ and Ga₂AsP(001), with two interfaces", "formula": "Ga48Ta37As20N19O76P20", "method": "A stack is periodic, with two abrupt interfaces on Ga₂AsP(001), and has no native oxide, interlayer, hydrogen or fixed charge. Both of the channel's faces end in Ga. The insulator has just enough extra anions to take the electrons of the faces' cut bonds. The channel is an unstrained, ordered cell of eight atoms, and not a random alloy. The insulator was melted and quenched between the faces by the learned potential PET-MAD, with every mass set to 25 u, under restraints that keep the channel whole, its back bonds free of anions, the anions apart and the film unpolarised. Then r²SCAN relaxed it for up to about eight steps at one k-point, with the channel's inner planes held, and lined up the two sides by the potentials at their atoms. The insulator's edges are medians over 6 cells of the glass alone, which PET-MAD quenched and r²SCAN relaxed. They are from PBE0 with 1/ε∞ of exact exchange, in one snapshot of PET-MAD's zero-point and 300 K vibrations. The channel's edges are HSE06's at r²SCAN's lattice, with the valence edge raised as spin–orbit coupling raises r²SCAN's. The code is our DFT code, but for the channel's lattice and spin–orbit shift and the glass's ε∞, which are VASP's.", "check_against_measurements": {"summary": "This method failed its check, against internal photoemission from one group on 12 channels and photoemission from seven groups on silicon. Between channels, a change in the insulator's conduction edge over the channel's valence edge was 0.68 eV off (root mean square), where 0.5 was allowed and predicting no change gives 0.70. A change of insulator was 0.69 eV off for electrons, against 0.64, and 0.87 for holes, against 0.92. Without silica, both were about twice as far off as predicting no change. Against internal photoemission, the conduction edges of insulators other than silica lay 0.5 eV too low on silicon, on average, and 0.5 eV too high on germanium. Barriers for holes were 0.7 eV too high on average, and Al₂O₃'s and HfO₂'s on silicon 0.9 to 2.3 eV too high. Nine of the alloy channels weren't compared, SiGe among them. The channel's gap, which the barrier for electrons subtracts, is unchecked, as are the density, the permittivity and the bonds.", "properties": {}}, "caveats": ["The potential feels no long-range field, and it sets where the ions near the interface end up, and so the interface's dipole. Melting eight pairs again in r²SCAN moved their mean barriers by up to 0.7 eV, and the standard errors leave that out.", "A stack has a gap if r²SCAN gives it over 0.3 eV at its one k-point. The others are averaged in, and the mean is unsound if they are the majority.", "By our own rule, a cell is partly crystallised if its cations' strongest Bragg peak is over half a perfect crystal's. Glassy ones have 0.15 to 0.4 of it, and some lie between.", "The hybrid's gaps of these glasses can miss those of real films by about 2 eV either way. Silica's is 9.9 eV against a measured 8.9 (Afanas'ev and Stesmans, 2000)."], "this_stack": {"electron_barrier_ev": 0.315, "hole_barrier_ev": 2.045, "r2scan_gap_at_one_k_point_ev": 1.453}, "mean_of_all_stacks": {"electron_barrier_ev": 0.449, "hole_barrier_ev": 1.912, "percent_with_a_gap": 100.0}, "partly_crystallised": false, "strongest_bragg_peak_of_the_cations": 0.201, "mean_atom_of_the_channel_faces": {"bonds_to_insulator_anions": 2.0, "bonds_to_insulator_cations": 0.062, "bonds_along_the_face": 0.0, "share_with_under_four_bonds": 0.0}, "largest_force_left_ev_angstrom": 0.103, "quench_ps": 13.8, "structure_from_learned_potential": {"lattice_angstrom": [[11.115, 0.0, 0.0], [0.0, 11.115, 0.0], [0.0, 0.0, 32.627]], "sites_fractional": [["Ga", 0.012, 0.9923, 0.4191], ["Ga", 0.2147, 0.226, 0.4246], ["Ga", 0.0322, 0.5209, 0.4242], ["Ga", 0.2295, 0.7386, 0.4243], ["Ga", 0.52, 0.9934, 0.4247], ["Ga", 0.7199, 0.2406, 0.421], ["Ga", 0.5188, 0.4926, 0.4289], ["Ga", 0.7951, 0.7993, 0.4287], ["P", 0.1283, 0.3746, 0.3815], ["As", 0.3704, 0.1158, 0.3849], ["P", 0.1284, 0.8678, 0.3776], ["As", 0.3872, 0.627, 0.3881], ["P", 0.6226, 0.3784, 0.3794], ["As", 0.8786, 0.1339, 0.3845], ["P", 0.6405, 0.876, 0.3825], ["As", 0.8761, 0.6294, 0.3872], ["Ga", 0.0048, 0.2546, 0.3397], ["Ga", 0.2456, 0.9992, 0.3393], ["Ga", 0.9998, 0.7452, 0.3399], ["Ga", 0.2558, 0.5036, 0.3421], ["Ga", 0.4986, 0.2458, 0.3409], ["Ga", 0.7514, 0.0063, 0.3402], ["Ga", 0.5092, 0.7508, 0.3422], ["Ga", 0.7503, 0.506, 0.3413], ["P", 0.125, 0.125, 0.2981], ["As", 0.375, 0.375, 0.2981], ["P", 0.125, 0.625, 0.2981], ["As", 0.375, 0.875, 0.2981], ["P", 0.625, 0.125, 0.2981], ["As", 0.875, 0.375, 0.2981], ["P", 0.625, 0.625, 0.2981], ["As", 0.875, 0.875, 0.2981], ["Ga", 0.0044, 0.0, 0.2555], ["Ga", 0.2456, 0.25, 0.2555], ["Ga", 0.0044, 0.5, 0.2555], ["Ga", 0.2456, 0.75, 0.2555], ["Ga", 0.5044, 0.0, 0.2555], ["Ga", 0.7456, 0.25, 0.2555], ["Ga", 0.5044, 0.5, 0.2555], ["Ga", 0.7456, 0.75, 0.2555], ["P", 0.125, 0.375, 0.2129], ["As", 0.375, 0.125, 0.2129], ["P", 0.125, 0.875, 0.2129], ["As", 0.375, 0.625, 0.2129], ["P", 0.625, 0.375, 0.2129], ["As", 0.875, 0.125, 0.2129], ["P", 0.625, 0.875, 0.2129], ["As", 0.875, 0.625, 0.2129], ["Ga", 0.0044, 0.25, 0.1703], ["Ga", 0.2456, 0.0, 0.1703], ["Ga", 0.0044, 0.75, 0.1703], ["Ga", 0.2456, 0.5, 0.1703], ["Ga", 0.5044, 0.25, 0.1703], ["Ga", 0.7456, 0.0, 0.1703], ["Ga", 0.5044, 0.75, 0.1703], ["Ga", 0.7456, 0.5, 0.1703], ["P", 0.125, 0.125, 0.1278], ["As", 0.375, 0.375, 0.1278], ["P", 0.125, 0.625, 0.1278], ["As", 0.375, 0.875, 0.1278], ["P", 0.625, 0.125, 0.1278], ["As", 0.875, 0.375, 0.1278], ["P", 0.625, 0.625, 0.1278], ["As", 0.875, 0.875, 0.1278], ["Ga", 0.0006, 0.0049, 0.0855], ["Ga", 0.2555, 0.2397, 0.0843], ["Ga", 0.0075, 0.4993, 0.0842], ["Ga", 0.2438, 0.751, 0.0853], ["Ga", 0.5019, 0.0093, 0.0832], ["Ga", 0.738, 0.2581, 0.084], ["Ga", 0.4973, 0.5061, 0.0852], ["Ga", 0.7491, 0.746, 0.0858], ["P", 0.1351, 0.3678, 0.0459], ["As", 0.3878, 0.1362, 0.0319], ["P", 0.1426, 0.8951, 0.0461], ["As", 0.3608, 0.6174, 0.0408], ["P", 0.6211, 0.398, 0.0408], ["As", 0.8509, 0.1152, 0.0449], ["P", 0.6208, 0.8705, 0.0465], ["As", 0.8808, 0.6293, 0.0387], ["Ga", 0.9966, 0.2448, 0.0141], ["Ga", 0.2808, 0.9817, 0.99], ["Ga", 0.0123, 0.7791, 0.0081], ["Ga", 0.2611, 0.4632, 0.9956], ["Ga", 0.5136, 0.2881, 0.9891], ["Ga", 0.7535, 0.9542, 0.9983], ["Ga", 0.4854, 0.7616, 0.0053], ["Ga", 0.7152, 0.5477, 0.9969], ["O", 0.0146, 0.1912, 0.7352], ["O", 0.3964, 0.1007, 0.4867], ["O", 0.3633, 0.355, 0.6836], ["O", 0.6408, 0.4973, 0.5472], ["Ta", 0.1452, 0.8843, 0.5719], ["O", 0.7745, 0.7254, 0.8955], ["Ta", 0.9459, 0.2961, 0.5935], ["O", 0.7633, 0.2227, 0.7154], ["N", 0.1014, 0.7182, 0.5653], ["O", 0.3113, 0.6222, 0.9258], ["Ta", 0.9151, 0.2529, 0.6942], ["O", 0.667, 0.8468, 0.8142], ["O", 0.0806, 0.2586, 0.5635], ["O", 0.5433, 0.9103, 0.4729], ["O", 0.1319, 0.4683, 0.526], ["O", 0.3981, 0.407, 0.9654], ["O", 0.579, 0.1478, 0.438], ["O", 0.5379, 0.2573, 0.7513], ["O", 0.7906, 0.6234, 0.6683], ["Ta", 0.8459, 0.9779, 0.6047], ["O", 0.418, 0.7916, 0.7013], ["O", 0.2985, 0.9893, 0.7346], ["N", 0.3741, 0.2738, 0.5352], ["N", 0.7257, 0.0502, 0.6374], ["N", 0.3719, 0.8408, 0.9707], ["O", 0.9812, 0.4132, 0.7019], ["O", 0.4834, 0.1139, 0.9323], ["O", 0.9506, 0.3313, 0.9], ["Ta", 0.4229, 0.5008, 0.9058], ["N", 0.7841, 0.0318, 0.7652], ["Ta", 0.2402, 0.9861, 0.4891], ["O", 0.4225, 0.834, 0.7948], ["Ta", 0.4537, 0.3084, 0.6365], ["N", 0.0324, 0.5954, 0.8843], ["O", 0.8993, 0.3387, 0.9822], ["Ta", 0.3843, 0.3133, 0.74], ["O", 0.1835, 0.299, 0.4765], ["O", 0.6988, 0.2886, 0.4761], ["O", 0.0122, 0.6555, 0.6841], ["O", 0.8533, 0.1053, 0.9303], ["N", 0.1402, 0.361, 0.8071], ["Ta", 0.4343, 0.919, 0.7421], ["O", 0.8466, 0.1421, 0.5754], ["O", 0.2944, 0.8546, 0.461], ["O", 0.97, 0.1855, 0.6447], ["O", 0.8878, 0.872, 0.6528], ["O", 0.2352, 0.4085, 0.8846], ["Ta", 0.0127, 0.3196, 0.5049], ["N", 0.0018, 0.4845, 0.6065], ["Ta", 0.4975, 0.5847, 0.5676], ["Ta", 0.7074, 0.6119, 0.5101], ["Ta", 0.3058, 0.3991, 0.5076], ["O", 0.642, 0.5555, 0.4612], ["O", 0.5978, 0.2075, 0.5372], ["Ta", 0.8169, 0.898, 0.798], ["O", 0.7427, 0.7725, 0.4825], ["N", 0.5876, 0.717, 0.538], ["Ta", 0.6574, 0.0908, 0.9221], ["N", 0.1843, 0.9666, 0.9396], ["Ta", 0.1053, 0.2084, 0.7868], ["O", 0.0411, 0.0877, 0.8888], ["Ta", 0.0252, 0.5757, 0.5545], ["Ta", 0.6393, 0.8836, 0.5184], ["Ta", 0.429, 0.1767, 0.8808], ["Ta", 0.8915, 0.1567, 0.8661], ["O", 0.3933, 0.5306, 0.8495], ["O", 0.4871, 0.4304, 0.6013], ["N", 0.6591, 0.2289, 0.9613], ["Ta", 0.6408, 0.7578, 0.921], ["O", 0.142, 0.6199, 0.4477], ["Ta", 0.2016, 0.0121, 0.8746], ["O", 0.8751, 0.608, 0.5287], ["Ta", 0.415, 0.1014, 0.5566], ["Ta", 0.5147, 0.9199, 0.8336], ["Ta", 0.0194, 0.7633, 0.8716], ["O", 0.8469, 0.7983, 0.745], ["Ta", 0.5683, 0.0657, 0.6496], ["O", 0.5526, 0.5984, 0.91], ["N", 0.4228, 0.152, 0.6139], ["O", 0.741, 0.033, 0.5056], ["O", 0.4801, 0.335, 0.8941], ["O", 0.1455, 0.0772, 0.4476], ["O", 0.8338, 0.0117, 0.8463], ["O", 0.1049, 0.9158, 0.5119], ["O", 0.9111, 0.8984, 0.4458], ["N", 0.5601, 0.0171, 0.7067], ["O", 0.1562, 0.0774, 0.8208], ["O", 0.9481, 0.2129, 0.8165], ["Ta", 0.2445, 0.7787, 0.9352], ["O", 0.4991, 0.9174, 0.6297], ["O", 0.5864, 0.2492, 0.6614], ["O", 0.1314, 0.4695, 0.959], ["N", 0.1841, 0.8288, 0.8755], ["O", 0.5328, 0.0318, 0.7844], ["O", 0.2427, 0.8546, 0.6211], ["O", 0.9183, 0.9102, 0.9865], ["O", 0.3677, 0.5454, 0.5335], ["O", 0.3578, 0.4488, 0.7709], ["O", 0.1141, 0.73, 0.9658], ["O", 0.7367, 0.4774, 0.9454], ["Ta", 0.8796, 0.7524, 0.6914], ["O", 0.9609, 0.8687, 0.9103], ["Ta", 0.9229, 0.5083, 0.6582], ["O", 0.0205, 0.973, 0.5929], ["Ta", 0.2969, 0.3993, 0.8264], ["N", 0.8739, 0.3484, 0.5423], ["O", 0.9584, 0.811, 0.82], ["O", 0.5811, 0.0748, 0.8652], ["O", 0.3684, 0.0049, 0.855], ["N", 0.6745, 0.9325, 0.9457], ["Ta", 0.5143, 0.2384, 0.4865], ["Ta", 0.7772, 0.1886, 0.5209], ["Ta", 0.0073, 0.0112, 0.9455], ["O", 0.2553, 0.2171, 0.7506], ["O", 0.9283, 0.1804, 0.4883], ["O", 0.9639, 0.4236, 0.4639], ["O", 0.269, 0.1641, 0.8967], ["O", 0.5305, 0.8257, 0.8815], ["N", 0.443, 0.669, 0.6149], ["N", 0.2823, 0.9948, 0.55], ["Ta", 0.7954, 0.3242, 0.9391], ["O", 0.5369, 0.9837, 0.5522], ["O", 0.6269, 0.6871, 0.9785], ["O", 0.3821, 0.2561, 0.8255], ["O", 0.7446, 0.2354, 0.8837], ["Ta", 0.081, 0.4488, 0.9059], ["N", 0.4337, 0.3845, 0.4652], ["Ta", 0.3896, 0.7999, 0.6436], ["Ta", 0.6494, 0.1147, 0.7455], ["O", 0.8328, 0.367, 0.6452], ["O", 0.7685, 0.8858, 0.5674], ["O", 0.063, 0.1356, 0.9789]]}, "structure_after_r2scan": {"lattice_angstrom": [[11.115, 0.0, 0.0], [0.0, 11.115, 0.0], [0.0, 0.0, 32.627]], "sites_fractional": [["Ga", 0.0086, 0.9907, 0.4197], ["Ga", 0.2121, 0.2241, 0.4254], ["Ga", 0.0312, 0.5188, 0.4244], ["Ga", 0.2274, 0.7358, 0.425], ["Ga", 0.516, 0.9922, 0.4241], ["Ga", 0.7183, 0.239, 0.4205], ["Ga", 0.516, 0.4907, 0.4283], ["Ga", 0.7939, 0.7983, 0.4287], ["P", 0.1279, 0.3734, 0.3819], ["As", 0.367, 0.1148, 0.3855], ["P", 0.1268, 0.8663, 0.3784], ["As", 0.3857, 0.6267, 0.3883], ["P", 0.6214, 0.3769, 0.3791], ["As", 0.8776, 0.1327, 0.3848], ["P", 0.6399, 0.8753, 0.3827], ["As", 0.8748, 0.628, 0.3878], ["Ga", 0.0043, 0.2536, 0.3397], ["Ga", 0.2435, 0.9972, 0.3393], ["Ga", 0.9988, 0.7438, 0.3401], ["Ga", 0.2547, 0.5035, 0.3421], ["Ga", 0.4976, 0.2443, 0.3408], ["Ga", 0.7504, 0.0053, 0.3401], ["Ga", 0.5091, 0.7502, 0.342], ["Ga", 0.7497, 0.5054, 0.3412], ["P", 0.125, 0.125, 0.2981], ["As", 0.375, 0.375, 0.2981], ["P", 0.125, 0.625, 0.2981], ["As", 0.375, 0.875, 0.2981], ["P", 0.625, 0.125, 0.2981], ["As", 0.875, 0.375, 0.2981], ["P", 0.625, 0.625, 0.2981], ["As", 0.875, 0.875, 0.2981], ["Ga", 0.0044, 0.0, 0.2555], ["Ga", 0.2456, 0.25, 0.2555], ["Ga", 0.0044, 0.5, 0.2555], ["Ga", 0.2456, 0.75, 0.2555], ["Ga", 0.5044, 0.0, 0.2555], ["Ga", 0.7456, 0.25, 0.2555], ["Ga", 0.5044, 0.5, 0.2555], ["Ga", 0.7456, 0.75, 0.2555], ["P", 0.125, 0.375, 0.2129], ["As", 0.375, 0.125, 0.2129], ["P", 0.125, 0.875, 0.2129], ["As", 0.375, 0.625, 0.2129], ["P", 0.625, 0.375, 0.2129], ["As", 0.875, 0.125, 0.2129], ["P", 0.625, 0.875, 0.2129], ["As", 0.875, 0.625, 0.2129], ["Ga", 0.0044, 0.25, 0.1703], ["Ga", 0.2456, 0.0, 0.1703], ["Ga", 0.0044, 0.75, 0.1703], ["Ga", 0.2456, 0.5, 0.1703], ["Ga", 0.5044, 0.25, 0.1703], ["Ga", 0.7456, 0.0, 0.1703], ["Ga", 0.5044, 0.75, 0.1703], ["Ga", 0.7456, 0.5, 0.1703], ["P", 0.125, 0.125, 0.1278], ["As", 0.375, 0.375, 0.1278], ["P", 0.125, 0.625, 0.1278], ["As", 0.375, 0.875, 0.1278], ["P", 0.625, 0.125, 0.1278], ["As", 0.875, 0.375, 0.1278], ["P", 0.625, 0.625, 0.1278], ["As", 0.875, 0.875, 0.1278], ["Ga", 0.0012, 0.0043, 0.0858], ["Ga", 0.2545, 0.2398, 0.0844], ["Ga", 0.0065, 0.4992, 0.0845], ["Ga", 0.2447, 0.7496, 0.0853], ["Ga", 0.5011, 0.0091, 0.0835], ["Ga", 0.7372, 0.2575, 0.0844], ["Ga", 0.4969, 0.5056, 0.0851], ["Ga", 0.7478, 0.7455, 0.0858], ["P", 0.1313, 0.3661, 0.0461], ["As", 0.3844, 0.1327, 0.0321], ["P", 0.1426, 0.8939, 0.0463], ["As", 0.3588, 0.614, 0.0404], ["P", 0.6203, 0.3954, 0.0412], ["As", 0.8484, 0.1118, 0.0457], ["P", 0.6171, 0.8685, 0.0466], ["As", 0.8778, 0.6264, 0.039], ["Ga", 0.9935, 0.241, 0.0144], ["Ga", 0.2794, 0.9761, 0.9897], ["Ga", 0.0109, 0.7752, 0.01], ["Ga", 0.2565, 0.4599, 0.9952], ["Ga", 0.5119, 0.2837, 0.9904], ["Ga", 0.7511, 0.9528, 0.999], ["Ga", 0.4819, 0.7592, 0.005], ["Ga", 0.7121, 0.544, 0.9973], ["O", 0.0078, 0.1878, 0.7357], ["O", 0.3939, 0.0999, 0.4881], ["O", 0.3512, 0.3472, 0.6832], ["O", 0.6407, 0.4985, 0.5477], ["Ta", 0.1399, 0.8815, 0.5726], ["O", 0.7729, 0.7184, 0.8957], ["Ta", 0.941, 0.292, 0.5937], ["O", 0.7581, 0.2161, 0.7162], ["N", 0.0959, 0.7152, 0.5669], ["O", 0.3071, 0.6123, 0.9281], ["Ta", 0.9088, 0.2471, 0.6939], ["O", 0.6588, 0.8386, 0.814], ["O", 0.077, 0.2576, 0.564], ["O", 0.54, 0.9098, 0.4726], ["O", 0.1276, 0.4655, 0.5268], ["O", 0.3949, 0.4026, 0.9663], ["O", 0.5779, 0.1456, 0.4381], ["O", 0.5268, 0.2487, 0.7518], ["O", 0.7793, 0.6157, 0.6692], ["Ta", 0.8399, 0.9767, 0.6053], ["O", 0.4172, 0.7856, 0.7015], ["O", 0.2973, 0.9872, 0.7324], ["N", 0.3722, 0.2753, 0.5359], ["N", 0.7177, 0.0553, 0.6357], ["N", 0.3674, 0.8354, 0.9699], ["O", 0.9747, 0.4077, 0.7017], ["O", 0.4778, 0.1037, 0.933], ["O", 0.9432, 0.3204, 0.8998], ["Ta", 0.419, 0.4926, 0.9069], ["N", 0.7766, 0.0243, 0.7668], ["Ta", 0.2357, 0.9824, 0.4894], ["O", 0.4141, 0.8295, 0.7946], ["Ta", 0.447, 0.3077, 0.6364], ["N", 0.0279, 0.5861, 0.8865], ["O", 0.8936, 0.3317, 0.9822], ["Ta", 0.3741, 0.3058, 0.7396], ["O", 0.1807, 0.2952, 0.4777], ["O", 0.6965, 0.287, 0.4758], ["O", 0.0001, 0.652, 0.6834], ["O", 0.8484, 0.0974, 0.9315], ["N", 0.1314, 0.3521, 0.8104], ["Ta", 0.4308, 0.914, 0.7416], ["O", 0.8452, 0.1369, 0.574], ["O", 0.2913, 0.8501, 0.4625], ["O", 0.962, 0.1768, 0.6446], ["O", 0.8689, 0.8681, 0.6537], ["O", 0.2336, 0.4025, 0.8855], ["Ta", 0.0102, 0.3168, 0.5047], ["N", 0.9942, 0.4801, 0.6064], ["Ta", 0.4961, 0.583, 0.5679], ["Ta", 0.7047, 0.6104, 0.5094], ["Ta", 0.3034, 0.3999, 0.5081], ["O", 0.639, 0.5535, 0.4609], ["O", 0.5954, 0.2059, 0.5366], ["Ta", 0.8095, 0.8881, 0.7986], ["O", 0.7406, 0.7716, 0.4831], ["N", 0.5834, 0.7165, 0.5377], ["Ta", 0.6508, 0.0829, 0.9222], ["N", 0.1791, 0.9585, 0.9401], ["Ta", 0.0962, 0.2013, 0.7882], ["O", 0.0337, 0.0747, 0.8894], ["Ta", 0.0208, 0.5727, 0.5548], ["Ta", 0.6357, 0.882, 0.5177], ["Ta", 0.4215, 0.1683, 0.8821], ["Ta", 0.8854, 0.1465, 0.867], ["O", 0.3896, 0.5227, 0.8505], ["O", 0.4876, 0.4313, 0.6027], ["N", 0.6549, 0.2203, 0.9621], ["Ta", 0.6386, 0.7521, 0.9212], ["O", 0.1419, 0.6159, 0.4487], ["Ta", 0.1948, 0.0013, 0.8755], ["O", 0.872, 0.6057, 0.5289], ["Ta", 0.4112, 0.0985, 0.5561], ["Ta", 0.5068, 0.9128, 0.8336], ["Ta", 0.0072, 0.7541, 0.874], ["O", 0.836, 0.7886, 0.746], ["Ta", 0.5612, 0.0649, 0.6496], ["O", 0.5473, 0.5922, 0.9112], ["N", 0.4198, 0.1499, 0.6136], ["O", 0.7382, 0.0295, 0.5053], ["O", 0.475, 0.326, 0.8957], ["O", 0.1434, 0.0746, 0.4482], ["O", 0.8247, 0.0019, 0.8477], ["O", 0.1012, 0.9127, 0.5131], ["O", 0.911, 0.8942, 0.4468], ["N", 0.5601, 0.0104, 0.7067], ["O", 0.1481, 0.0703, 0.8216], ["O", 0.939, 0.2037, 0.8172], ["Ta", 0.2373, 0.7678, 0.9357], ["O", 0.4946, 0.9154, 0.6299], ["O", 0.576, 0.2468, 0.6632], ["O", 0.1251, 0.4556, 0.9588], ["N", 0.1738, 0.8189, 0.877], ["O", 0.5264, 0.0245, 0.7846], ["O", 0.2396, 0.8496, 0.6211], ["O", 0.9158, 0.9064, 0.9888], ["O", 0.3634, 0.5451, 0.535], ["O", 0.3467, 0.4407, 0.7708], ["O", 0.1109, 0.7204, 0.9679], ["O", 0.7314, 0.471, 0.9462], ["Ta", 0.866, 0.7466, 0.6918], ["O", 0.9557, 0.8584, 0.9139], ["Ta", 0.9144, 0.5038, 0.6584], ["O", 0.0157, 0.9667, 0.5953], ["Ta", 0.2911, 0.3939, 0.8268], ["N", 0.87, 0.3435, 0.5425], ["O", 0.9494, 0.8021, 0.8221], ["O", 0.572, 0.067, 0.8655], ["O", 0.3605, 0.9965, 0.8555], ["N", 0.6728, 0.9254, 0.9462], ["Ta", 0.513, 0.2374, 0.4857], ["Ta", 0.7741, 0.1855, 0.5202], ["Ta", 0.0019, 0.0053, 0.9473], ["O", 0.2465, 0.2106, 0.7521], ["O", 0.9249, 0.1786, 0.4877], ["O", 0.9613, 0.4218, 0.4644], ["O", 0.262, 0.1536, 0.8981], ["O", 0.5271, 0.8193, 0.8817], ["N", 0.4438, 0.6663, 0.6156], ["N", 0.2787, 0.9925, 0.5506], ["Ta", 0.7897, 0.3181, 0.9391], ["O", 0.5332, 0.9821, 0.5521], ["O", 0.6262, 0.6845, 0.9785], ["O", 0.3738, 0.25, 0.8274], ["O", 0.7373, 0.2231, 0.8848], ["Ta", 0.0761, 0.4362, 0.9056], ["N", 0.4318, 0.3843, 0.466], ["Ta", 0.3868, 0.7969, 0.6438], ["Ta", 0.6439, 0.1093, 0.7461], ["O", 0.8275, 0.3592, 0.6452], ["O", 0.7625, 0.8853, 0.5682], ["O", 0.0598, 0.1312, 0.9791]]}, "definitions": "The barrier for holes is the channel's valence edge less the insulator's, and that for electrons is the insulator's conduction edge less the channel's. By our own rule, the glass's valence edge passes over one filled level for every 20 anions, which in oxides usually puts it 0.2 to 0.7 eV under the highest, and with nitrogen can put it further. Its conduction edge passes over up to as many empty levels that are spread over fewer than ten atoms.", "run_times": ["r²SCAN and HSE06 on the channel's crystal in our DFT code (8 atoms): 49 s on 16 vCPUs (AMD EPYC).", "melt, quench and vibrations of the glass with PET-MAD, 6 runs (98 atoms): 875 to 1,927 s each on 4 vCPUs (AMD EPYC, Intel Xeon).", "r²SCAN relaxation of the glass in our DFT code, 6 runs (98 atoms): 231 to 606 s each on 16 vCPUs (AMD EPYC, Intel Xeon).", "levels of the glass in our DFT code, once with HSE06 and twice with dielectric-dependent PBE0, 6 runs (98 atoms): 158 to 317 s each on 16 vCPUs (AMD EPYC).", "melt and quench of the insulator on the channel with PET-MAD, 10 runs (220 atoms): 683 to 1,591 s each on 16 vCPUs (AMD EPYC, Intel Xeon).", "r²SCAN relaxation of the stack in our DFT code, 10 runs (220 atoms): 181 to 378 s each on 16 vCPUs (AMD EPYC, Intel Xeon)."]}